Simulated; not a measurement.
{"property": "core-level binding energies and their shifts (XPS)", "surface": "amorphous SiO₂ with 4.1 OH per nm²", "species": "imidazole (imidazole), adsorbed whole. No atom of it is within bonding distance of the surface. It accepts 1 hydrogen bond.", "structure_from": "r²SCAN+rVV10 in our DFT code relaxed it, after a search with a learned potential. It's the lowest structure found in which the adsorbate stays whole, and its reactions, which may lead lower, weren't searched for. In that functional it lies at -1.29 eV from the clean slab and the free adsorbate.", "series": ["Core levels after adsorption of aromatic rings on amorphous SiO₂ with 4.1 OH per nm², changing the ring", "Core levels after adsorption of imidazole on hydroxylated amorphous oxides, changing the oxide", "Core levels after adsorption of imidazole on the metals, nitrides and oxides that meet in selective deposition, changing the surface", "Core levels after adsorption of imidazole on amorphous SiO₂, changing how the surface is ended"], "slab": "The slab was cut from a glass that the learned potential PET-MAD-S 1.6 quenched from the melt, and that r²SCAN+rVV10 relaxed to zero stress. Its lower part is held, and the cut bonds there are capped with H or OH. That potential chose which silanols to condense, and annealed the top, and r²SCAN+rVV10 then chose among several forms. Here its cell has 60 O, 29 Si, 16 H, 3 C and 2 N in all, on 1.45 nm², which makes 0.69 of the added species per nm². This is one patch of 1.5 nm² of one glass, whose sites differ from each other and from other patches'. It has strained small rings, and hollows about 5 Å deep. The clean face is metastable, as a rearranged form of a slab of 101 atoms lies about 1.6 eV lower in r²SCAN+rVV10.", "definition": "A binding energy is the energy that takes one electron out of that atom's core shell, with the other electrons relaxed and the nuclei held, as in the main line of an X-ray photoelectron spectrum (XPS). It counts from the clean face's vacuum level, with the substrate's own lines held where they are on the clean face, as spectra are aligned in practice. A measured spectrum counts from the sample's Fermi level, and so lies several eV lower, so it's the distances between the lines here, the substrate's included, that compare with one. A shift is this line less the other, so that a positive one is a higher binding energy. Its initial-state part is the change in the depth of the shell's Kohn–Sham level without a hole, and its final-state part is the rest, which is negative where the hole is better screened. Satellites, multiplets and vibrations are left out.", "method": "Plane-wave PAW DFT in VASP 6.6.1, in r²SCAN, HSE06 and PBEsol, all on that one structure, with a cutoff of 450 eV, real-space projectors, Gaussian smearing of 0.05 eV, the Γ point, and the Coulomb kernel cut off across the vacuum. The PAW files are O, Si_GW, H, C and N_GW. Each energy is the difference of two self-consistent total energies, with and without the hole (ΔSCF). The hole is spherical and has no spin, and the rest of the core is frozen. The runs have no spin. The electron leaves the slab. Our own classical correction turns the thin slab, with a hole in every cell, into a thick solid with one hole. It treats the hole as a charge in a layered dielectric (after Komsa and Pasquarello, Phys. Rev. Lett. 110, 095505, 2013), whose permittivity is the slab's own answer to a field in r²SCAN. With a hole the bands' fillings are held, with few or no empty bands, so VASP's warnings of too few bands and of their order are expected. The energy is minimised until a step gains under 3 meV, or for at most 16 steps (twice, if those still gain over 30), in PBEsol from the ground state's orbitals, and then in each other functional from the last one's. That aims at the state which grows out of the ground state, though where the hole pulls an empty level down, electrons can drift into it. Charges are Bader's, from critic2, and count the hole's own. They're only a rough guide to a shift, since a hole makes its atom's basin swell, and the border between two atoms of one element moves easily. So a species' gain of Bader electrons overstates what the hole draws from the slab, most of all where its atom is bonded to the surface. A bond here is a distance within about 0.4 Å of the sum of two covalent radii.", "scale": "The calculation gives only differences, so each functional is made to match one measured line of each element, which no shift depends on: N 1s at 405.52 eV in NH3 gas (as given by Jana and Herbert, 2023); C 1s at 290.84 eV in CH4 gas (as given by Wang and Chong, 2025); O 1s at 539.9 eV in H2O gas (as given by Ozaki et al., 2016); Si 2p3/2 at 107.1 eV in SiH4 gas (our estimate from the 107.3 eV that Ozaki et al., 2016 give for Si 2p, which we take for the doublet's centre).", "known_errors": "Our lab check was on OH, water and small molecules on oxides, half of them on TiO₂. r²SCAN missed 14 measured shifts between two lines of one element in one sample by 0.30 eV on average, or 11% of their mean size (HSE06 by 0.31 eV and PBEsol by 0.29 eV), and by 1.1 at most, and had the right sign in 14 of the 14 of 0.2 eV or more. It missed 4 distances between lines of unlike elements by 0.34 eV on average, or 0.16% (HSE06 by 0.26 eV and PBEsol by 0.53 eV), and by 0.5 at most. That met our own marks. It had no case like this one, with such a species on this sort of substrate, so these values' errors may be larger. On the molecules by which we chose the PAW files, r²SCAN's shifts differed on average from those of all-electron PySCF, whose whole core relaxes, by 0.04 eV for N (1%; 8 molecules; 0.02 eV in the final-state part alone), 0.05 eV for C (1%; 10 molecules; 0.03 eV in the final-state part alone), 0.03 eV for O (2%; 8 molecules; 0.05 eV in the final-state part alone) and 0.18 eV for Si (7%; 6 molecules; 0.11 eV in the final-state part alone). In tests on a few insulators and semiconductors, a line moved by 0.03 eV on average and 0.16 at most with the holes twice as far apart, at the same coverage (21 holes, in PBEsol); by 0.03 eV on average and 0.10 at most with a thicker slab (9 holes, in PBEsol); by 0.01 eV on average and 0.08 at most with a finer k-mesh (15 holes, in PBEsol); by 0.03 eV on average and 0.13 at most with a cutoff of 600 eV and exact projectors (9 holes, in r²SCAN). Between our thin slabs of one compound, the distance of the substrate's own lines from each other varies by up to about 0.4 eV (0.7 in SrTiO₃). No shift of a surface species from a free molecule was checked against measurements, and such a one also has the error of the face's vacuum level. The lines are for this coverage, and include the field of the species in the other cells. In three PBEsol tests outside metals, a quarter of the coverage moved a line by 0.14 to 0.37 eV, or 14 to 27% of the species' change to the vacuum level. A line also depends on its structure: bonds 0.02 Å shorter moved one molecule's Hf 4f by 0.22 eV.", "substrate": {"about": "Its own lines are of a hole on one atom near the clean slab's middle, which is only 5 Å under its outermost atoms, moved by their initial-state shifts to the mean of that element's atoms there.", "binding_energy_eV": {"Si 2p3/2": {"r²SCAN": 108.86, "HSE06": 108.91, "PBEsol": 108.59}, "O 1s": {"r²SCAN": 538.2, "HSE06": 538.17, "PBEsol": 538.16}}, "standard_deviation_of_those_atoms'_levels_in_r²SCAN_eV": {"Si": 0.18, "O": 0.16}, "electronic_permittivity_in_the_slab's_middle_in_r²SCAN": 2.3, "change_of_the_vacuum_level_from_the_clean_face's_in_r²SCAN_eV": 0.11}, "lines": [{"line": "N 1s", "atom": "N1", "which_is": "N in imidazole (which has no bond to the surface), bonded to H and 2 C", "atoms_like_it_with_itself": 1, "bond_lengths_ang": {"H": [1.01], "C": [1.35, 1.37]}, "height_over_the_clean_face's_outermost_heavy_atom_ang": -0.7, "binding_energy_eV": {"r²SCAN": 406.49, "HSE06": 406.51, "PBEsol": 406.48}, "shifts": [{"from": "free imidazole's N bonded to H and 2 C", "eV": {"r²SCAN": -0.25, "HSE06": -0.25, "PBEsol": -0.32}, "initial-state_part_in_r²SCAN_eV": 0.56, "final-state_part_in_r²SCAN_eV": -0.81}], "in_r²SCAN": {"bader_charge_without_and_with_the_hole_e": [-1.31, -1.24], "species'_gain_of_bader_electrons_with_the_hole": 0.08, "correction_for_the_hole's_images_already_included_eV": 2.29}}, {"line": "C 1s", "atom": "C2", "which_is": "C in imidazole (which has no bond to the surface), bonded to H and 2 N", "atoms_like_it_with_itself": 1, "bond_lengths_ang": {"H": [1.08], "N": [1.32, 1.35]}, "height_over_the_clean_face's_outermost_heavy_atom_ang": -0.7, "binding_energy_eV": {"r²SCAN": 291.83, "HSE06": 291.91, "PBEsol": 291.79}, "shifts": [{"from": "free imidazole's C bonded to H and 2 N", "eV": {"r²SCAN": -0.09, "HSE06": -0.09, "PBEsol": -0.16}, "initial-state_part_in_r²SCAN_eV": 0.77, "final-state_part_in_r²SCAN_eV": -0.86}], "in_r²SCAN": {"bader_charge_without_and_with_the_hole_e": [1.05, -0.2], "species'_gain_of_bader_electrons_with_the_hole": 0.09, "correction_for_the_hole's_images_already_included_eV": 2.29}}, {"line": "N 1s", "atom": "N3", "which_is": "N in imidazole (which has no bond to the surface), bonded to 2 C", "atoms_like_it_with_itself": 1, "bond_lengths_ang": {"C": [1.32, 1.38]}, "hydrogen_bonds": ["accepted from O, 1.60 Å from the H"], "height_over_the_clean_face's_outermost_heavy_atom_ang": -0.4, "binding_energy_eV": {"r²SCAN": 404.62, "HSE06": 404.65, "PBEsol": 404.68}, "shifts": [{"from": "free imidazole's N bonded to 2 C", "eV": {"r²SCAN": 0.29, "HSE06": 0.27, "PBEsol": 0.24}, "initial-state_part_in_r²SCAN_eV": 1.21, "final-state_part_in_r²SCAN_eV": -0.92}], "in_r²SCAN": {"bader_charge_without_and_with_the_hole_e": [-1.31, -1.16], "species'_gain_of_bader_electrons_with_the_hole": 0.11, "correction_for_the_hole's_images_already_included_eV": 2.3}}, {"line": "C 1s", "atom": "C4", "which_is": "C in imidazole (which has no bond to the surface), bonded to H, C and N", "atoms_like_it_with_itself": 2, "bond_lengths_ang": {"H": [1.08], "C": [1.37], "N": [1.38]}, "height_over_the_clean_face's_outermost_heavy_atom_ang": -0.2, "binding_energy_eV": {"r²SCAN": 290.78, "HSE06": 290.81, "PBEsol": 290.8}, "shifts": [{"from": "free imidazole's C bonded to H, C and N (the one at 290.84 eV in r²SCAN, 1.37 and 1.37 Å from its heavy neighbours)", "eV": {"r²SCAN": -0.06, "HSE06": -0.08, "PBEsol": -0.12}, "initial-state_part_in_r²SCAN_eV": 0.72, "final-state_part_in_r²SCAN_eV": -0.78}], "in_r²SCAN": {"bader_charge_without_and_with_the_hole_e": [0.37, -0.79], "species'_gain_of_bader_electrons_with_the_hole": 0.08, "range_of_the_like_atoms'_initial-state_shifts_from_this_one_eV": [0.0, 0.29], "correction_for_the_hole's_images_already_included_eV": 2.31}}], "agreement_of_the_functionals": {"shifts_whose_sign_they_agree_on": 2, "shifts_whose_sign_they_disagree_on": 0, "other_shifts_within_0.1_eV_of_zero_in_one_or_more": 2, "their_mean_span": "0.06 eV, or 37% of the shifts' mean size"}, "structure": {"about": "In Å, with z along the outward normal. The atoms with lines are numbered, and the rest of the species and the slab's nearest atoms follow.", "cell_ang": [[12.048, 0.0, 0.0], [-0.184, 12.041, 0.0], [0.0, 0.0, 21.0]], "atoms": ["N1 0.00 0.00 0.00", "C2 -1.35 0.04 0.01", "N3 -1.77 1.25 0.35", "C4 -0.64 2.01 0.55", "C 0.47 1.24 0.34", "H -0.71 3.04 0.84", "H 1.52 1.45 0.42", "H 0.57 -0.81 -0.20", "H -1.98 -0.81 -0.20", "H -3.21 1.96 0.37", "O -4.05 -1.90 0.35", "O -4.05 2.55 0.34", "H -4.28 -1.27 1.04", "O -9.07 -1.91 -0.53", "O -8.07 0.14 0.70", "H -7.67 1.03 0.61", "O -1.22 4.52 -1.77", "O -13.29 -0.76 -3.24", "O -12.29 -3.08 -2.18", "O -4.53 -0.85 -2.04", "O -3.02 5.04 -0.02", "O -13.52 1.90 -2.83", "Si -4.98 -1.98 -0.97", "O -10.50 -4.02 -0.51", "Si -4.01 3.86 -0.60", "Si -13.23 -2.39 -3.31", "Si -7.91 -0.78 -0.59", "Si -2.03 5.77 -1.08"]}, "run_times": ["the ground state of a slab in VASP, in PBEsol and then r²SCAN and then HSE06, with its answer to a field (110 atoms): 880 s on 16 vCPUs (AMD EPYC).", "a core hole of a slab in VASP, in PBEsol and then r²SCAN and then HSE06, 4 runs (110 atoms): 321 to 587 s each on 16 vCPUs (AMD EPYC, Intel Xeon)."]}